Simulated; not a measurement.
{"formula": "C14H12CoN4O5", "space_group": "C2/m", "property": "effective masses", "method": {"name": "r²SCAN+rVV10 without spin–orbit coupling or phonons, as the bare bands' conductivity masses, averaged over each edge's carriers at 300 K", "program": "The DFT code and BoltzTraP2 26.3.1"}, "notes": ["A carrier's mass is the harmonic mean over directions.", "The distance to the next band is the least at one k-point, among the states within 0.1 eV of the edge.", "A density-of-states mass is that of one band with both spins which would hold as many carriers.", "The moments are held in their order, which a real crystal may have lost at 300 K. Another order, even of nearly the same energy, can halve or double a heavy mass.", "Values are capped at 50 mₑ. A heavier mass is only rough, and the interpolation's noise can make it far too light.", "The remaining notes are on the crystal's structure and ground state.", "r²SCAN makes azides too stable beside N₂. So an azide can seem stable though the real one would release energy by giving off N₂.", "Without a U, the gap in r²SCAN+rVV10 of a compound with moments on an open d shell can be several times too narrow.", "r²SCAN+rVV10 can choose the wrong magnetic order, or give one to a crystal that really has none."], "caution": "Some of these results are doubtful; see the notes after them.", "values": {"electron_mass_mₑ": 7.2, "electron_masses_by_direction_mₑ": {"along c": 4.0, "along b": 6.6, "normal to the bc plane": "over 50"}, "electron_mass_within_layers_mₑ": 9.7, "electron_density_of_states_mass_mₑ": 4.8, "effective_density_of_conduction_states_at_300_K_per_cm3": 2.6e+20, "conduction_bottom_at": "Γ", "distance_to_the_next_conduction_band_of_its_spin_eV": 0.12, "distance_to_the_conduction_bottom_of_the_other_spin_eV": 0.01, "hole_mass_mₑ": 13, "hole_masses_by_direction_mₑ": {"along b": 4.2, "at 24° from [101]": "over 50", "at 33° from [10−1]": "over 50"}, "hole_mass_within_layers_mₑ": 8.4, "hole_density_of_states_mass_mₑ": 6.9, "effective_density_of_valence_states_at_300_K_per_cm3": 4.5e+20, "valence_top_at": "Γ", "distance_to_the_next_valence_band_of_its_spin_eV": 0.11, "distance_to_the_valence_top_of_the_other_spin_eV": 0.35}, "structure": {"cell": {"a": 26.124, "b": 7.227, "c": 7.58, "beta": 97.69}, "sites": [["Co", "4e", 0.25, 0.25, 0], ["C", "4i", 0.0069, 0, 0.2586], ["C", "4i", 0.0625, 0, 0.3251], ["C", "4i", 0.0978, 0, 0.8913], ["C", "4i", 0.1533, 0, 0.9747], ["C", "4i", 0.2254, 0, 0.4657], ["C", "4i", 0.2383, 0, 0.6689], ["C", "8j", 0.0202, 0.1661, 0.778], ["C", "8j", 0.0717, 0.1664, 0.8514], ["C", "8j", 0.0907, 0.1649, 0.3542], ["C", "8j", 0.1433, 0.1617, 0.4002], ["O", "4i", 0.3668, 0, 0.8516], ["O", "8j", 0.1746, 0.1557, 1.0071], ["O", "8j", 0.2421, 0.1558, 0.7419], ["N", "4i", 0.1691, 0, 0.4201], ["N", "4i", 0.2818, 0, 0.0958], ["N", "4i", 0.3164, 0, 0.2173], ["N", "4i", 0.3493, 0, 0.3347], ["H", "8j", 0.001, 0.2978, 0.7517], ["H", "8j", 0.0732, 0.2998, 0.3353], ["H", "8j", 0.0918, 0.2962, 0.8795], ["H", "8j", 0.1495, 0.3939, 0.1005], ["H", "8j", 0.166, 0.2866, 0.4184], ["H", "8j", 0.2401, 0.1235, 0.4074]], "relaxed_in": "r²SCAN+rVV10", "starting_structure": "a measured one from the Crystallography Open Database"}, "ground_state": {"method": "r²SCAN+rVV10", "program": "dft", "energy_above_hull_meV_per_atom": 243, "magnetic_order": "ferromagnetic", "kind_of_order_is_decided_in_this_method": false}, "notes_on_the_results": {"notes": ["Electrons, whose edge lies at Γ: 3.99 mₑ along c, 6.61 along b and 86 normal to the bc plane, with a harmonic mean of 7.25. Within the layers the mass runs from 6.61 mₑ along b to 18.1 at 15° from [101], with a harmonic mean of 9.67. Their density-of-states mass, that of one band with both spins which would hold as many carriers as all their valleys do, is 4.79 mₑ. At the edge's own wavevector, the next band of its spin lies 0.32 eV higher. Among the states within 0.1 eV of the edge, that vertical distance falls to about 0.12 eV. The other spin's edge lies about 0.01 eV higher.", "Holes, whose edge lies at Γ: 4.21 mₑ along b, 1100 at 24° from [101] and 3500 at 33° from [10−1], with a harmonic mean of 12.6. Within the layers the mass runs from 4.21 mₑ along b to 1100 at 15° from [101], with a harmonic mean of 8.39, or 7.77 with the heavier counted as 50. Their density-of-states mass, that of one band with both spins which would hold as many carriers as all their valleys do, is 6.90 mₑ. At the edge's own wavevector, the next band of its spin lies 0.19 eV lower. Among the states within 0.1 eV of the edge, that vertical distance falls to about 0.11 eV. The other spin's edge lies about 0.35 eV lower.", "HSE06 puts the valence top in the other spin, so the holes' masses may differ from these.", "The gap of these bands, 0.68 eV, is well under HSE06's, 2.12, but HSE06 can overstate the gaps of such compounds, so either may be the nearer.", "The remaining notes are on the crystal's structure and ground state.", "Its volume ends 6% smaller than in the measured structure from which it began. The calculation leaves out thermal and zero-point expansion.", "The magnetic order is undecided, since the lowest states are too close to rank with confidence."], "on_the_method": {"known_error": "We have no test on magnets or on bands as narrow as its electrons' and holes', whose masses depend strongly on the functional, and whose real carriers often hop as small polarons."}}, "run_times": {"this_property": ["r²SCAN+rVV10 single point with band energies, 6 runs (72 atoms, 64 k-points, spin-polarised): from 48 s (bands at 1 k-point) to 4.7 min (bands at 320 k-points) on 16 vCPUs (AMD EPYC), summing to 16 min.", "BoltzTraP2, band interpolation and Boltzmann transport (72 atoms, 9 bands, 366 irreducible k-points): 3 s on 4 vCPUs (Intel Xeon).", "Together these used 4.4 vCPU-hours."]}}